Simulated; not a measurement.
{"material": "P6₃/mmc Ti(10-11) on P6₃/mmc Dy(10-10)", "family": "joints between two conductors", "design": {"substrate": "Dy", "film": "Ti", "fit": 1}, "method": "One abrupt interface between two stoichiometric slabs in vacuum, at 0 K, with the film strained to the substrate. Indices are on the axes of each space group's standard setting. Each crystal was relaxed beforehand in r²SCAN+rVV10 in VASP. The learned potential PET-MAD ranked its faces and endings, and with D3 chose the arrangement, and but for magnetic metals and some other magnets set the film's thinning and inner displacements and each slab's far face, which DFT holds as they are. r²SCAN+rVV10 in our DFT code (PAW, 480 eV, dipole correction) relaxed up to 6 Å on each side of the interface, and the same atoms of each slab alone, for up to three pairs of endings. The values are those of the pair with the highest work of separation less the cost of its two cuts, which is the potential's less what the bare slabs gain in DFT.", "check_against_measurements": {"summary": "The works were compared with published values for 30 pairs. The 6 pairs of solid elements, whose values rest on estimated surface energies, were 0.27 J/m² off (root mean square), but the 24 of a metal on a carbide, nitride or boride, mostly measured as liquid drops and then raised by 28% (the median by which the solid metals' calculated surface energies exceed their liquids' measured surface tensions), were 1.3 J/m² too high on average, and their differences hardly beat predicting none (1.15 against 1.26 J/m²). The work functions of 41 faces, nearly all of elements, were 0.31 eV off, and 0.11 eV too low on average. Works between other compounds, and the distance, are unchecked. About a fifth of the library was added after this comparison: most of its magnets, ordered alloys and semimetals, every crystal of over 24 atoms, and those with Pr, Nd or a noble gas.", "properties": {"work of separation": {"bar": "missed, with an error in a change of 1.18 J/m², against a bar of 0.45 and 1.44 for predicting no change", "least_change_taken_as_resolved": "1.45 J/m²"}, "contact potential": {"bar": "missed, with an error in a change of 0.41 eV, against a bar of 0.30 and 0.82 for predicting no change", "least_change_taken_as_resolved": "0.45 eV"}}}, "known_limit": "Where our DFT code holds a lanthanide's 4f shell in the core, it uses pslibrary's PAW files with an added f projector. That projector was set by agreement with VASP, so a repeat in VASP isn't wholly independent.", "warnings": ["The 4f electrons of Dy are held in the core, as for a trivalent atom, by pslibrary's PAW files with an added f projector that was set by agreement with VASP.", "Nothing tests how far the two crystals would react in time, or whether this interface could be grown. Other faces, endings or oxygen contents can give very different values."], "substrate": {"formula": "Dy", "space_group": "P6_3/mmc", "lattice_lengths_A": [3.62, 3.62, 5.563], "face": "(10-10)", "cells_in_the_ending": 1, "outer_planes_before_relaxing": "Dy, Dy at 1.0 Å", "bare_work_function_eV": 3.48}, "film": {"formula": "Ti", "space_group": "P6_3/mmc", "lattice_lengths_A": [2.93, 2.93, 4.638], "face": "(10-11)", "cells_in_the_ending": 1, "outer_planes_before_relaxing": "Ti, Ti at 0.4 Å, Ti at 2.2 Å, Ti at 2.6 Å", "note": "The lattice lengths are the unstrained crystal's, and the bare levels the strained film's.", "bare_work_function_eV": 4.16}, "fit": "4 cells of Ti(10-11) on 3 of Dy(10-10), with [1-10-1] along [1-21-3], in 60.4 Å² and 72 atoms; the film is strained by +1.1% and −3.5% in the plane and +1.5% along its normal", "values": {"work_of_separation_J_per_m2": 2.91, "shortest_distance_across_A": 2.79, "contact_potential_eV": 0.68}, "standard_errors": {}, "definitions": {"work_of_separation_J_per_m2": "The energy to part the interface into two relaxed slabs, with the film still strained.", "shortest_distance_across_A": "The shortest distance between an atom of the substrate and one of the film.", "contact_potential_eV": "The film's work function less the substrate's, on the bare faces that join."}, "search": ["the learned potential PET-MAD, with D3's dispersion, relaxed 32 placings, and has a work of separation of 2.96 J/m² for this one", "Dy ends, before relaxing and in one cell of its face, in Dy, Dy at 1.0 Å", "Ti ends, before relaxing and in one cell of its face, in Ti, Ti at 0.4 Å, Ti at 2.2 Å, Ti at 2.6 Å", "the potential has no spin, and was given Y in place of Dy"], "other_endings": [], "bonding": "shortest distance across 2.79 Å (Ti–Dy, the film's atom first); contacts within 1.17 times their covalent radii and 0.7 Å of both atoms' shortest: Ti–Dy 26.5 per nm² at 2.79–3.56 Å", "structure": {"cell_A": [[3.62, 5.563, 0.0], [-7.24, 5.563, 0.0], [0.0, 0.0, 38.4]], "symbols": "Dy Dy Dy Dy Dy Dy Dy Dy Dy Dy Dy Dy Dy Dy Dy Dy Dy Dy Dy Dy Dy Dy Dy Dy Ti Ti Ti Ti Ti Ti Ti Ti Ti Ti Ti Ti Ti Ti Ti Ti Ti Ti Ti Ti Ti Ti Ti Ti Ti Ti Ti Ti Ti Ti Ti Ti Ti Ti Ti Ti Ti Ti Ti Ti Ti Ti Ti Ti Ti Ti Ti Ti", "substrate_atoms": 24, "positions_from_the_learned_potential_A": [[-1.82, 9.73, 7.22], [-0.02, 6.95, 8.33], [-3.63, 4.17, 10.31], [-1.81, 6.95, 11.39], [-1.82, 9.73, 13.57], [-3.63, 6.94, 14.52], [-3.63, 4.13, 16.87], [-1.92, 6.96, 17.45], [1.8, 4.17, 7.22], [-3.64, 6.95, 8.33], [-3.63, 9.73, 10.31], [-5.43, 6.95, 11.39], [1.81, 4.17, 13.57], [-0.03, 1.4, 14.52], [-3.58, 9.8, 16.89], [-5.36, 7.05, 17.4], [-1.82, 4.17, 7.22], [-0.02, 1.39, 8.33], [-0.01, 4.17, 10.31], [1.81, 6.95, 11.39], [-1.81, 4.18, 13.54], [0.02, 6.97, 14.53], [-0.04, 4.24, 16.71], [-1.78, 1.38, 17.57], [1.39, 5.17, 31.18], [-1.34, 5.88, 30.79], [-2.55, 4.11, 29.11], [0.17, 4.79, 28.68], [-1.85, 5.79, 26.8], [0.83, 6.5, 26.45], [-0.25, 4.71, 24.55], [-3.0, 5.4, 24.21], [0.44, 6.4, 22.38], [-1.44, 4.32, 21.97], [-3.39, 5.34, 19.96], [-0.58, 5.86, 19.85], [0.49, 7.95, 31.18], [-2.24, 8.66, 30.79], [-3.45, 6.89, 29.11], [-0.74, 7.58, 28.68], [-2.76, 8.57, 26.8], [-3.69, 3.71, 26.45], [-1.16, 7.49, 24.55], [-3.91, 8.19, 24.19], [-4.12, 3.67, 22.26], [-2.25, 7.06, 21.87], [-4.33, 8.07, 20.1], [-1.68, 8.87, 19.67], [-4.04, 5.17, 31.18], [-6.76, 5.88, 30.79], [-4.36, 9.67, 29.11], [-5.26, 4.79, 28.68], [-0.04, 0.23, 26.8], [-4.6, 6.5, 26.45], [-5.68, 4.71, 24.55], [2.43, 5.39, 24.23], [-4.98, 6.4, 22.31], [-3.27, 9.85, 21.98], [2.08, 5.11, 19.93], [-6.21, 5.94, 19.87], [-4.94, 7.95, 31.18], [-0.43, 3.1, 30.79], [-1.64, 1.33, 29.11], [1.07, 2.01, 28.68], [-0.95, 3.01, 26.8], [1.74, 3.71, 26.45], [0.65, 1.93, 24.55], [-2.1, 2.63, 24.2], [1.28, 3.65, 22.24], [-0.54, 1.46, 21.91], [-2.61, 2.64, 20.11], [0.17, 3.11, 19.67]], "relaxed_positions_A": [[-1.82, 9.73, 7.22], [-0.02, 6.95, 8.33], [-3.63, 4.17, 10.31], [-1.81, 6.95, 11.39], [-1.82, 9.71, 13.54], [-3.65, 6.92, 14.48], [-3.59, 4.07, 16.83], [-1.89, 6.98, 17.28], [1.8, 4.17, 7.22], [-3.64, 6.95, 8.33], [-3.63, 9.73, 10.31], [-5.43, 6.95, 11.39], [1.82, 4.16, 13.58], [-0.01, 1.39, 14.48], [-3.49, 9.82, 16.79], [-5.24, 7.1, 17.35], [-1.82, 4.17, 7.22], [-0.02, 1.39, 8.33], [-0.01, 4.17, 10.31], [1.81, 6.95, 11.39], [-1.8, 4.19, 13.52], [0.05, 6.96, 14.46], [-0.06, 4.21, 16.59], [-1.78, 1.27, 17.51], [1.36, 5.15, 31.06], [-1.37, 5.86, 30.67], [-2.58, 4.08, 28.99], [0.13, 4.77, 28.56], [-1.89, 5.77, 26.68], [0.8, 6.47, 26.33], [-0.29, 4.69, 24.43], [-3.02, 5.4, 24.09], [0.43, 6.41, 22.24], [-1.43, 4.32, 21.83], [-3.45, 5.34, 19.92], [-0.66, 5.96, 19.74], [0.45, 7.93, 31.06], [-2.28, 8.64, 30.67], [-3.49, 6.86, 28.99], [-0.77, 7.55, 28.56], [-2.79, 8.55, 26.68], [-3.73, 3.69, 26.33], [-1.19, 7.47, 24.43], [-3.94, 8.18, 24.07], [-4.13, 3.65, 22.16], [-2.28, 7.08, 21.81], [-4.38, 8.09, 20.04], [-1.71, 8.85, 19.55], [-4.07, 5.15, 31.06], [-6.8, 5.86, 30.67], [-4.39, 9.65, 28.99], [-5.3, 4.77, 28.56], [-0.08, 0.2, 26.68], [-4.63, 6.47, 26.33], [-5.72, 4.69, 24.43], [2.4, 5.38, 24.08], [-5.0, 6.4, 22.2], [-3.25, 9.87, 21.85], [2.04, 5.13, 19.93], [-6.26, 5.98, 19.7], [-4.98, 7.93, 31.06], [-0.47, 3.08, 30.67], [-1.68, 1.3, 28.99], [1.04, 1.99, 28.56], [-0.98, 2.99, 26.68], [1.7, 3.69, 26.33], [0.62, 1.91, 24.43], [-2.13, 2.63, 24.08], [1.28, 3.61, 22.14], [-0.52, 1.52, 21.77], [-2.62, 2.7, 19.97], [0.11, 3.17, 19.55]], "largest_force_eV_per_A": 0.029}, "run_times": ["structure search with the learned potential PET-MAD and D3 (72 atoms): 108 s on 16 vCPUs (AMD EPYC).", "r²SCAN+rVV10 relaxation of a slab in our DFT code, 3 runs (24 to 72 atoms): 27 to 482 s each on 16 vCPUs (AMD EPYC).", "r²SCAN+rVV10 single point of a slab in our DFT code, 3 runs (24 to 72 atoms): 41 to 370 s each on 16 vCPUs (AMD EPYC)."]}